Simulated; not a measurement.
{"material": "amorphous Hf₈₆Ti₁₄ oxide", "nominal_atomic_percent": {"Hf": 28.67, "O": 66.67, "Ti": 4.67}, "how_its_cells_were_made": "The learned potential PET-MAD-S 1.6 cooled 6 melts of about 100 atoms (starting temperature 4100 to 4400 K) at 90 to 97 K/ps, with its pressure corrected to DFT's, to 45% of their starting temperature, and then to 300 K in a few ps. VASP, in r²SCAN+rVV10 without spin, then relaxed each glass's atoms and volume at 0 K. Springs kept the hot anions from pairing. So fast a quench leaves more disorder than a real glass has, and the composition may really crystallise or unmix.", "cell": "Number 1 of 6. One cell's values scatter about the glass's.", "atoms_in_the_cell": {"Hf": 29, "O": 68, "Ti": 5}, "structure": {"method": "A learned potential's quench, last relaxed in r²SCAN+rVV10 by our DFT code.", "cubic_cell_side_angstrom": 10.706, "positions_angstrom": {"Hf": [[6.16, 5.06, 0.95], [0.63, 2.27, 6.31], [7.78, 3.2, 3.63], [6.26, 0.01, 8.99], [5.05, 6.01, 7.2], [3.8, 0.39, 6.43], [10.51, 5.09, 2.11], [1.8, 5.06, 4.99], [6.47, 8.53, 5.55], [0.79, 8.29, 5.19], [8.53, 7.68, 3.09], [10.66, 7.26, 10.27], [3.07, 4.01, 1.07], [7.11, 8.03, 0.02], [8.71, 8.08, 7.63], [6.67, 3.07, 6.64], [3.5, 9.73, 10.36], [5.0, 1.46, 1.38], [0.72, 9.11, 2.12], [3.97, 9.79, 3.39], [2.19, 6.96, 7.82], [1.59, 1.9, 3.21], [5.26, 6.02, 3.95], [0.83, 3.98, 9.76], [9.21, 10.61, 5.19], [0.29, 0.82, 0.11], [7.87, 5.15, 9.03], [4.29, 3.01, 4.61], [1.07, 9.93, 8.16]], "O": [[7.9, 9.65, 6.54], [7.0, 1.26, 7.54], [1.73, 5.59, 1.27], [0.6, 3.04, 8.1], [7.66, 9.26, 9.12], [9.15, 0.77, 1.27], [9.14, 3.51, 2.11], [4.85, 7.19, 5.57], [7.6, 1.32, 9.91], [0.1, 9.34, 0.21], [6.22, 4.53, 7.98], [3.53, 4.89, 3.82], [1.54, 6.71, 3.65], [1.04, 5.96, 9.12], [6.96, 1.95, 1.86], [10.6, 8.18, 8.38], [5.37, 4.57, 5.55], [8.1, 4.08, 5.42], [5.8, 10.62, 2.57], [5.41, 9.01, 10.49], [6.37, 4.53, 2.96], [8.73, 7.08, 9.69], [1.32, 2.7, 0.86], [4.87, 0.79, 10.26], [10.11, 5.17, 0.09], [2.3, 3.0, 5.23], [9.88, 2.49, 10.13], [8.99, 5.9, 7.45], [4.52, 10.19, 8.06], [9.27, 7.54, 5.55], [0.02, 4.16, 5.64], [5.0, 3.39, 0.65], [10.14, 9.12, 3.69], [7.33, 6.68, 1.65], [8.0, 9.12, 1.56], [2.22, 8.57, 9.26], [2.18, 8.69, 6.64], [7.59, 4.01, 10.67], [0.31, 1.2, 4.54], [6.22, 2.33, 4.61], [1.04, 3.89, 3.19], [6.98, 7.06, 4.24], [3.32, 0.86, 4.35], [0.73, 6.48, 6.11], [0.94, 0.38, 2.02], [4.29, 5.77, 1.52], [4.96, 9.83, 5.22], [10.26, 7.28, 1.7], [3.03, 5.48, 6.59], [2.05, 9.23, 3.78], [7.71, 9.5, 4.03], [9.41, 1.46, 6.56], [2.79, 4.03, 9.89], [1.91, 0.75, 7.0], [2.43, 8.26, 1.19], [10.19, 0.33, 8.88], [9.4, 5.79, 3.68], [3.59, 2.53, 2.57], [8.4, 3.39, 8.07], [6.77, 7.33, 7.23], [4.33, 7.75, 3.11], [6.35, 6.23, 10.0], [3.54, 10.61, 1.56], [4.63, 2.17, 6.53], [10.61, 9.73, 6.33], [4.0, 6.84, 8.55], [1.99, 0.34, 9.8], [8.45, 1.21, 3.81]], "Ti": [[7.67, 0.07, 2.48], [2.85, 6.83, 2.23], [8.42, 2.37, 0.61], [9.47, 5.57, 5.7], [8.85, 1.67, 8.42]]}}, "density": {"method": "The volume that VASP's r²SCAN+rVV10 gave after the learned potential's quench.", "known_error": "It was 4% from the measured density (root mean square) in 45 oxide glasses and dense films.", "g_per_cm3": 8.8}, "thermal_conductivity": {"method": "Calculated by the harmonic theory of Allen and Feldman, in r²SCAN+rVV10 without spin, by our plane-wave PAW DFT code. That relaxed the cell's atoms again at its volume, to 0.003 eV/Å, and found its force constants by perturbation theory, at 500 eV and Γ. They were interpolated to 4×4×4 wavevectors, with the long-ranged forces of the Born charges. A mode's diffusivity sums its couplings to the others by the heat flux, and we gave that sum's delta function a Gaussian's standard deviation of 1.2 meV, which is four spacings of the lower half of the modes. The modes have Bose–Einstein statistics, and the structure is frozen at every temperature. Anharmonicity, the long free paths of sound waves, any electrons' heat and a film's interfaces are left out.", "known_error": "It usually reads low, and it failed its check on films. For about 55 bulk oxide glasses at room temperature, it gave a median 0.8 of the measured value, and 0.65 to 1.1 for eight in ten. About a quarter of those were measured as diffusivities, which we multiplied by our own heat capacities. For 19 oxide and nitride films the median was 0.8 too, but that range was 0.5 to 1.6, and it predicted the changes between one laboratory's films no better than assuming none. In–Zn and In–Ga–Zn oxides read 0.45 to 0.75, and no oxide of Hf or Zr could be checked. Other temperatures are nearly unchecked, and the cold values can be much lower still, as Si₃N₄'s was at 100 K.", "at_300_k_w_per_m_k": 0.847, "along_x_y_and_z_at_300_k_w_per_m_k": [0.817, 0.872, 0.853], "by_temperature_w_per_m_k": {"100 K": 0.398, "150 K": 0.56, "200 K": 0.687, "250 K": 0.78, "300 K": 0.847, "400 K": 0.932, "500 K": 0.979, "600 K": 1.01}}, "dielectric_response": {"method": "Perturbation theory in r²SCAN+rVV10 by our DFT code, on a shifted 2×2×2 mesh, with the ions' part from the harmonic modes at Γ. One soft mode can dominate that part in a cell.", "known_error": "These weren't themselves checked against measurements. In 356 oxide cells both constants were a median 2% above those of a method in VASP, whose static constant erred by about 25% against measured oxides. That one was 1.6 to 1.8 times too high for five of nine films with much La or Zr, and only 0.4 to 0.6 of the four highest measured constants, those of Nb₂O₅, SrTa₂O₆, LaLuO₃ and a bismuth borate.", "electronic_dielectric_constant": 4.6, "static_dielectric_constant": 22.0, "mean_born_charges_e": {"Hf": 5.08, "O": -2.54, "Ti": 5.04}}, "run_times": ["r²SCAN+rVV10 relaxation, perturbation theory with a field and Allen–Feldman sums in our DFT code (102 atoms): 861 s on 16 vCPUs (AMD EPYC)."]}